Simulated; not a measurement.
{"formula": "FeGe", "space_group": "C2/m", "property": "magnetic moments under pressure", "method": {"name": "r²SCAN, from cells of slightly less and more volume with the shape and atoms relaxed, at 0 K", "program": "dft", "known_error": "In our tests of r²SCAN on three strongly magnetic metals, the net moment's fall with pressure was within 12% of the measured one in two of them, but three times too small in YFe₂, and in 29 crystals whose d ln m/d ln V was 1 or more, another meta-GGA found no magnetic order in half, and typically differed by a factor of two in the rest."}, "notes": ["The remaining notes are on the crystal's structure and ground state.", "A real form can lie above another if it is made at high pressure or temperature. DFT can also misrank two forms, as r²SCAN puts rutile above anatase, and hcp Co above bcc.", "r²SCAN puts the magnetic metals Cr, Fe and Co too low in energy beside many of their compounds, so one that has been made can seem unstable, most of all where that element is among its competing phases.", "r²SCAN can give a metal moments that are too large, or that the real one lacks, and can choose the wrong order."], "caution": "The crystal's structure or ground state is in some doubt; see the notes after the results.", "values": {"log_moment_slope_with_log_volume": 1.02, "hydrostatic_bulk_modulus_GPa": 111}, "measured": ["Measured on FeGe (cubic B20, P213): bulk modulus 130 GPa (295 K, high-pressure synchrotron powder diffraction).", "Measured on FeGe (cubic B20, P213): bulk modulus 135 GPa (230 K, high-pressure synchrotron powder diffraction).", "Measured on FeGe (cubic B20, P213): bulk modulus 147 GPa (82 K, high-pressure synchrotron powder diffraction)."], "structure": {"cell": {"a": 11.756, "b": 4.03, "c": 4.944, "beta": 104.45}, "sites": [["Fe", "2a", 0, 0, 0], ["Fe", "2c", 0, 0, 0.5], ["Fe", "4i", 0.2031, 0, 0.3711], ["Ge", "4i", 0.1898, 0, 0.8573], ["Ge", "4i", 0.4339, 0, 0.7078]], "relaxed_in": "r²SCAN", "starting_structure": "a calculated one from the Materials Project"}, "ground_state": {"method": "r²SCAN", "program": "dft", "energy_above_hull_meV_per_atom": 79, "magnetic_order": "ferromagnetic"}, "notes_on_the_results": {"notes": ["With 2% less and more volume (steps of 0.02 in ln V), and the shape and atoms relaxed, in the same magnetic order, the pressure changes by +2.34 and −2.11 GPa, which is a bulk modulus of 111 GPa. Each 1% of volume changes a by 0.41%, b by 0.34% and c by 0.28%, and the angles too.", "The integral of the spin density's size, which is 1.35 μB per atom, changes by −2.06% when squeezed and by +2.01% when stretched, so d ln m/d ln V is 1.02. The net moment changes by −0.045 and +0.045 μB per formula unit.", "The remaining notes are on the crystal's structure and ground state.", "Another structure of this formula, one from the Materials Project in space group P6/mmm, lies 20 meV per atom below the crystal."]}, "run_times": {"this_property": ["r²SCAN relaxation in a fixed cell, 7 runs (8 atoms, 800 k-points, spin-polarised): from 45 s (1 step) to 3.6 min (4 steps) on 16 vCPUs (AMD EPYC), summing to 19 min."]}}